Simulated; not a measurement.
{"formula": "Ba2In3Sn", "space_group": "Cm", "property": "surface energy and work function", "of": {"face": "(2 0 -1)", "terminations": ["Ba, with In at 0.11 Å and Sn at 1.06 Å beneath it as cut", "Ba, with In at 0.13 Å and In at 1.05 Å beneath it as cut"]}, "method": {"name": "r²SCAN on a slab", "program": "dft", "known_error": "In our r²SCAN tests, work functions were 0.2 eV too low on average and up to 0.7 (37 faces of 16 crystals), and five elements' mean surface energies within 21% of measurement; compounds' are untested."}, "notes": ["The surface stress is rough: in our test on one face of a metal, it went from 0.8 to 1.9 N/m with the mesh and the thickness.", "The cut breaks 15.3 Ba–In (3.57 to 3.81 Å), 6.1 Ba–Ba (4.50 Å), 3.1 Ba–Sn (3.58 Å) and 3.1 In–In (3.10 Å) bonds per nm², for the two new faces together.", "The slab's two sides differ, so its energy and stress are their means, and any pair of numbers is in the order of the terminations.", "The slab is bare and stoichiometric. A learned potential (PET-OMat) chose its cut and starting positions, from which r²SCAN relaxed it, with its middle held. A reconstruction may have been missed, and no other thickness was tried.", "The values leave out spin–orbit coupling."], "structure": {"cell": {"a": 12.363, "b": 4.962, "c": 8.301, "beta": 128.23}, "sites": [["Ba", "2a", 0, 0, 0], ["Ba", "2a", 0.113, 0, 0.6381], ["In", "2a", 0.3733, 0, 0.575], ["In", "2a", 0.41, 0, 0.2499], ["In", "2a", 0.7105, 0, 0.3999], ["Sn", "2a", 0.7371, 0, 0.0593]], "relaxed_in": "r²SCAN", "starting_structure": "a calculated one from the Alexandria database", "slab": {"atoms": 18, "thickness_A": 18.3, "surface_cell": {"a": 4.96, "b": 7.05, "gamma": 110.6}}}, "values": {"mean_surface_energy_J_per_m2": 0.47, "work_function_eV": [2.42, 2.39], "mean_tensile_surface_stress_averaged_over_directions_N_per_m": 1.1, "outer_atoms_move_out_from_slab_middle_A": [{"Ba": 0.17}, {"Ba": 0.15}]}, "ground_state": {"method": "r²SCAN", "program": "dft", "energy_above_hull_meV_per_atom": 43, "magnetic_order": "none"}, "run_times": {"this_property": ["The learned potential PET-OMat, first guess at the structure, which DFT may not use (6 atoms): 8 s on 4 vCPUs (AMD EPYC).", "The learned potential PET-OMat, screening and relaxations of candidate slabs, 3 runs (at most 112 atoms): from 37 s (1 face) to 3.9 min (15 faces) on 16 vCPUs (AMD EPYC), summing to 5.2 min.", "r²SCAN relaxation in a fixed cell, 4 runs (cell with vacuum): from 52 s (18 atoms, 64 k-points, 5 steps) to 3.8 min (48 atoms, 24 k-points, 7 steps) on 16 vCPUs (Intel Xeon), summing to 8.3 min.", "r²SCAN single point, 8 runs: from 23 s (18 atoms, 121 k-points, cell with vacuum) to 1.7 min (48 atoms, 44 k-points, cell with vacuum) on 16 vCPUs, summing to 7.4 min.", "Together these used 5.6 vCPU-hours.", "These runs were for 4 cuts of its faces together."]}}